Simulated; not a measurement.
{"formula": "Mg2Mn3AlS8", "space_group": "C2/m", "property": "magnetic ground state among collinear orders", "method": {"name": "r²SCAN", "program": "dft", "known_error": "On metals of V to Ni other than oxides and halides in our tests, it told rightly whether a magnet has a net moment or is an antiferromagnet in 82 of 96, made strong magnets' net moments 14% too large on average, and gave moments to 13 of 22 that have no magnetic order. Its competing phases and elements may have used one too. Put on one zero, their energies agreed within 0.13 meV per atom in nine of ten, but about one magnetic run in fifty ended in another state."}, "notes": ["The moments are spins alone, and a site's is that within a sphere whose radius is about 0.4 of its atom's shortest bond.", "A label such as Mn2 counts that element's sites, in the structure's order.", "The polarisation is averaged over about 0.1 eV.", "Moments that are too large can reverse the polarisation's sign, as they do in iron.", "In our tests r²SCAN made most magnetic metals' net moments too large, a few by over half. A weak moment can be several times too large, and even a large one may not be real.", "Without a U, r²SCAN can turn an insulating sulfide or selenide with moments into a metal, as r²SCAN did GaV₄S₈ in our tests, though most such metals had no gap in HSE06 either."], "caution": "Some of these results are doubtful; see the notes after them.", "values": {"magnetic_order": "ferrimagnetic", "kind_of_order_is_decided_in_this_method": false, "net_moment_μB_per_formula_unit": 3.83, "magnetisation_T": 0.17, "site_moments_μB": {"Mn2": 3.69, "Mn1": -3.68, "S1": 0.03, "S2": -0.03, "S3": -0.05}, "spin_polarisation_at_fermi_level_percent": 39, "list_of_orders": [{"order": "parallel spins", "energy_meV_per_magnetic_atom": 0}, {"order": "spins opposed in none of the Mn–Mn pairs at 3.64 Å and half at 6.27 Å", "energy_meV_per_magnetic_atom": 30}, {"order": "the ground state's order (spins opposed in 2/3 of the Mn–Mn pairs at 3.64 Å and 2/3 at 6.27 Å)", "energy_meV_per_magnetic_atom": 31}, {"order": "spins opposed in 1/3 of the Mn–Mn pairs at 3.64 Å and 1/3 at 6.27 Å", "energy_meV_per_magnetic_atom": 61}]}, "structure": {"cell": {"a": 12.25, "b": 7.412, "c": 7.412, "beta": 126.94}, "sites": [["Mg", "4i", 0.3761, 0, 0.1254], ["Mn", "2a", 0, 0, 0], ["Mn", "4f", 0.25, 0.25, 0.5], ["Al", "2c", 0, 0, 0.5], ["S", "4i", 0.2393, 0, 0.2616], ["S", "4i", 0.2436, 0, 0.7175], ["S", "8j", 0.0085, 0.2229, 0.2663]], "relaxed_in": "r²SCAN", "starting_structure": "a calculated one from the Materials Project"}, "ground_state": {"method": "r²SCAN", "program": "dft", "energy_above_hull_meV_per_atom": 53}, "notes_on_the_results": {"notes": ["By their coarse meshes of k-points, the list's energies can be several meV off.", "The crystal's relaxation began in space group R-3m with 14 atoms in the primitive cell, and didn't keep that symmetry.", "The magnetic order is undecided, since the lowest states are too close to rank with confidence. One of them has opposed spins and no net moment, and the values are for another. Spins are opposed in all of the Mn1–Mn2 pairs at 3.59 Å and in none of the Mn2–Mn2 pairs at 3.71 Å.", "This is the lowest state found from eight collinear starts. The list's distances and energies, per Mn, are from rougher runs with fewer k-points, on the structure relaxed from parallel spins. With the two compared states relaxed and with the full k-points, this state lies 5.9 meV per Mn below parallel spins. The list leaves out further states, from +64 up.", "This order ends lower than in the list, after a relaxation that strains the crystal by up to 4.7% and shifts atoms by up to 0.09 Å."]}}